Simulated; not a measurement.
{"fragment": "I2", "formula": "I2", "face": "Ti₅Si₃(0001)", "about": "Part of a network of reactions for the thermal atomic layer deposition of Ti5Si3 on itself. The slab was cut from the crystal at rev-vdW-DF2's lattice (a = 7.444, c = 5.105 Å), and is 7.7 Å thick, with its lowest 53% of atoms held and Si and Ti outermost. In rev-vdW-DF2 it had the lowest surface energy of 13 endings of 3 low-index faces that aren't polar, each in its smallest cell, at chemical potentials midway between those of the film's equilibria with its two neighbouring solids. It's a magnet in rev-vdW-DF2, with up to 0.3 μB on an atom, and the learned potentials that proposed its structures take no spin. In rev-vdW-DF2's tests of this slab with Cl, CO and an adatom, a finer k-mesh than the energies' moved an energy of adsorption by up to 0.005 eV (0.2%), and more held layers by 0.08 eV (3.8%), where the percentages are of those energies' mean size. The moments lie in the slab's held underside, and the calculated crystal has none. They vary by a few μB a cell with the method and the k-mesh, at little cost in energy. r²SCAN+rVV10 would make the clean slab a stronger magnet, and 10 meV an atom lower than without spin, but that state isn't used.", "method": "Plane-wave PAW DFT. rev-vdW-DF2 made the structures and vibrations, from starts that learned potentials proposed, and r²SCAN+rVV10, optB88-vdW and RPBE are single points on those structures. optB88-vdW is close kin to rev-vdW-DF2, so their agreement shows little, and RPBE has no dispersion, so it binds large fragments too weakly. A star marks what is adsorbed. Each fragment is alone in its cell on a clean face, where a film that grows is crowded and rough. Energies are electronic, with no zero-point energy unless they say so. The slab is Ti54Si36, with its lowest 48 atoms held, in a cell of 1.44 nm² by 27.5 Å, with a dipole correction. Its k-mesh is 2×2 shifted for structures and 3×3 shifted for energies, which are extrapolated from a Gaussian smearing of 0.2 eV. Each energy had a search for lower electronic states. rev-vdW-DF2's also tested for a magnet, and the other methods have spin only where it found one. Free molecules and solids were relaxed in rev-vdW-DF2 too, in cells and meshes of their own, and each method has one cutoff for them and the slab. Atoms count as bonded within 1.22 times the sum of their covalent radii plus 0.1 Å, and hollows of different stacking aren't told apart. Wavenumbers are with the slab held still, so by the reduced mass the stretch of a bond to one of its atoms is too low, by up to about half where that atom is much the lighter.", "search": "The learned potential PET-MAD relaxed 40 starts, which were made by docking it at random sites. It then tried 16 changes to the lowest. Another learned potential relaxed 48 more starts. DFT relaxed 4 of the proposed structures.", "known_errors": ["Against 9 binding energies of H, O and small molecules on Ru, Rh and Ir, derived from measurements, the mean absolute error was 0.33 eV (29% of the mean size) in rev-vdW-DF2, 0.49 (43%) in r²SCAN+rVV10, 0.33 (29%) in optB88-vdW and 0.29 (25%) in RPBE. In rev-vdW-DF2, all of them were too strong. RPBE's error is mostly that of NH₃ and two alkanes, which it binds too weakly or not at all. In rev-vdW-DF2, 7 differences between them of over 0.2 eV (0.61 on average) were 25% off, and 100% had the right sign. So rev-vdW-DF2 missed our pass mark (0.2 eV and 25%, with differences under 50% off and 85% right in sign). Trends between faces are barely tested. No measured case had a halogen, a precursor or a large ligand, or was on Mo or a compound.", "A random 75 early fragments were searched again, about three times as hard and from another seed. In rev-vdW-DF2 that found a state over 0.1 eV lower (3% of a mean formation energy) in 6 of them, by at most 0.8 eV. The larger ones among them had had about 50 to 65 starts on PET-MAD, where later ones have 112."], "first_starts_that_became_something_else_on_PET-MAD": {"2 I*": 37}, "outcome": "No minimum was found in which it stays whole. In rev-vdW-DF2 the lowest of its starts relaxed to 2 I*.", "run_times": ["a search for a fragment's poses with the learned potential PET-MAD (92 atoms): 245 s on 16 vCPUs (Intel Xeon).", "relaxations with a learned potential, and not DFT (92 atoms): 7 s on one shared H100.", "rev-vdW-DF2 relaxation of a slab, 5 runs (90 to 92 atoms): 360 to 2,177 s each on 16 vCPUs (AMD EPYC, Intel Xeon).", "rev-vdW-DF2 single point on a slab, with a search for lower electronic states, 3 runs (90 atoms): 103 to 3,225 s each on 16 vCPUs (AMD EPYC).", "r²SCAN+rVV10 single point on a slab, with a search for lower electronic states (90 atoms): 168 s on 16 vCPUs (AMD EPYC).", "optB88-vdW single point on a slab, with a search for lower electronic states (90 atoms): 2,312 s on 16 vCPUs (Intel Xeon).", "RPBE single point on a slab, with a search for lower electronic states (90 atoms): 973 s on 16 vCPUs (AMD EPYC)."]}